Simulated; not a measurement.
{"formula": "AgHfO(PO4)", "space_group": "C2/c", "property": "band gap", "method": {"name": "HSE06, without phonons or spin–orbit coupling, but for the values that name the coupling", "program": "dft"}, "notes": ["The change that spin–orbit coupling makes to the gap is from HSE06 made self-consistent with it."], "structure": {"cell": {"a": 7.111, "b": 8.708, "c": 7.606, "beta": 117.04}, "sites": [["Ag", "4e", 0, 0.3264, 0.25], ["Hf", "4a", 0, 0, 0], ["P", "4e", 0, 0.6758, 0.25], ["O", "4e", 0, 0.0743, 0.25], ["O", "8f", 0.0737, 0.2227, 0.6275], ["O", "8f", 0.1805, 0.431, 0.887]], "relaxed_in": "r²SCAN", "starting_structure": "a calculated one from the Alexandria database"}, "values": {"band_gap_eV": 4.62, "gap_type": "direct", "valence_top_at": "Γ", "conduction_bottom_at": "Γ", "least_direct_gap_eV": 4.62, "band_gap_with_spin_orbit_eV": 4.57, "least_direct_gap_with_spin_orbit_eV": 4.57}, "ground_state": {"method": "r²SCAN", "program": "dft", "energy_above_hull_meV_per_atom": 41, "band_gap_eV": 3.37, "band_gap_with_spin_orbit_eV": 3.31, "magnetic_order": "none"}, "notes_on_the_results": {"on_the_method": {"known_error": "In our tests on crystals other than halides to which it gave 4 to 6 eV, HSE06 missed 14 measured band gaps by 0.4 eV on average, nearly always too narrow, and 28 edges of absorption by as much, either way."}}, "run_times": {"this_property": ["HSE06 single point with band energies (16 atoms, 30 k-points, bands at 5 k-points): 23 s on 16 vCPUs (AMD EPYC).", "HSE06 single point (16 atoms, 3×3×3 k-mesh): 18 s on 16 vCPUs (AMD EPYC).", "HSE06+SOC single point (16 atoms, 3×3×3 k-mesh): 83 s on 16 vCPUs (AMD EPYC).", "Together these used 33 vCPU-minutes."]}}